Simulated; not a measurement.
{"formula": "CuInSeS", "space_group": "Cc", "property": "point defect", "of": {"defect": "Mg on In's site"}, "method": {"name": "HSE06 supercell at one k-point, with the atoms held where r²SCAN left them after a search in PBEsol, and corrected for its size", "program": "VASP 6.6.1, with our DFT code for the band gap and the permittivities, and pydefect 0.10.1 for the correction"}, "notes": ["Charges from +1 to −1 were calculated, in a supercell of 48 atoms whose images lie 10.6 Å apart. There, at one mean-value k-point, away from Γ, VASP relaxed eight defect structures with PBEsol, and then, with r²SCAN, the best at each charge that the defect held. A relaxation stops, often at its first step in the second functional, once it is predicted to gain under 4 meV more in the first or 8 meV in the second, and that gain is counted. One that runs out of steps may have up to 50 meV left. The size correction (after Kumagai and Oba) uses a static permittivity of 11.5 to 12.0 by axis, from our DFT code's perturbation theory with r²SCAN. That functional gives this crystal a direct gap of only 0.25 eV, so the permittivity is a rough one, from a coarse k-mesh that avoids the points of high symmetry.", "Only the nearest neighbours are listed, so longer bonds may be left out.", "A shallow level's depth isn't the hybrid's own, since the model takes its mass and permittivity from the study in r²SCAN.", "The remaining notes are on the crystal's structure and ground state.", "r²SCAN puts Cu's and Ag's filled d levels too high, so such a compound's gap is typically 0.6 to 1.1 eV too narrow, and can close."], "caution": "Some of these results are doubtful; see the notes after them.", "values": {"host_band_gap_eV": 1.0, "stable_charges": [0, -1], "transition_levels": [{"charges": "0/-1", "above_valence_band_eV": 0.05, "below_conduction_band_eV": 0.95, "kind": "shallow acceptor"}]}, "structure": {"cell": {"a": 8.006, "b": 8.007, "c": 6.958, "beta": 125.06}, "sites": [["Cu", "4a", 0, 0.1088, 0], ["In", "4a", 0.0193, 0.3709, 0.4992], ["Se", "4a", 0.3713, 0.1419, 0.2489], ["S", "4a", 0.401, 0.3873, 0.7497]], "relaxed_in": "r²SCAN", "starting_structure": "a calculated one from the Open Quantum Materials Database"}, "ground_state": {"method": "r²SCAN", "program": "our DFT code", "energy_above_hull_meV_per_atom": 2, "magnetic_order": "none"}, "notes_on_the_results": {"notes": ["VASP then ran HSE06 on two of the defect's structures and on the perfect cell, with the atoms held. Those are the states that were stable in r²SCAN or might become so, and the hybrid hasn't tested any other charge. The valence-band top is the perfect cell's highest level, moved by r²SCAN's step from its k-point to the true top, and the gap of 1.0 eV is HSE06's by our DFT code.", "As the Fermi level rises through the gap, the defect's charge goes from 0 to −1. (0/−1) is shallow: no deeper state of its hole was found, and a hydrogen-like model with a calculated band mass of 0.51 free-electron masses binds it by roughly 0.05 eV. No positive state was found to be stable in the gap.", "Counting from the valence-band top, the study from r²SCAN's energies, in the same gap, has (0/−1) shallow, about 0.05 eV from the valence-band top by a hydrogen-like model.", "At a charge of −1, it has 2 S at 2.43 Å and 2 Se at 2.56 Å, where In had 2 S at 2.51 Å and 2 Se at 2.60 Å.", "In HSE06 some of the charge is in a band at a charge of 0, so that state is left out.", "These further numbers aren't settled. A state at a charge of 0 isn't counted, since some of the charge is in a band. If it is counted, then by HSE06's own states, at 0 and −1, (0/−1) lies 0.11 eV above the valence-band top. The energy of so spread a hole depends on the cell. At its one k-point, the perfect crystal's highest filled level lies 0.17 eV below the valence-band top, and the hole gains up to 0.12 eV by exchange with itself."], "on_the_method": {"known_error": "Only two deep acceptors' levels were checked, which were 0.06 and 0.13 eV deeper than measured."}}, "run_times": {"this_property": ["Our DFT code, r²SCAN single point (8 atoms, 60 k-points): 11 s on 4 vCPUs (AMD EPYC).", "Our DFT code, HSE06 single point with band energies (8 atoms, 75 k-points, bands at 1 k-point): 77 s on 16 vCPUs (AMD EPYC).", "Our DFT code, r²SCAN single point with band energies (8 atoms, 5×5×5 k-mesh, bands at 4 k-points): 16 s on 4 vCPUs (AMD EPYC).", "Our DFT code, r²SCAN DFPT permittivity and Born charges with their ground state (8 atoms, 48 k-points): 2.9 min on 16 vCPUs (AMD EPYC).", "Our DFT code, r²SCAN DFPT Γ-point phonons with their ground state (8 atoms, 48 k-points): 13 min on 16 vCPUs (AMD EPYC).", "pydefect, finite-size charge corrections, 8 runs: 2 s each on 4 vCPUs (AMD EPYC), summing to 16 s.", "Its runs, timed or not, include those on the perfect crystal, and the semilocal search for the defect's structures."]}}